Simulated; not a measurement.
{"formula": "Ba2SiTe4", "space_group": "P2_1/m", "property": "Seebeck coefficient against doping and temperature", "of": {"carriers": "holes"}, "method": {"name": "Boltzmann equation at a constant relaxation time, on HSE06's bands with spin–orbit coupling, as our own script fitted them to its levels and r²SCAN's", "program": "The DFT code and BoltzTraP2 26.3.1", "known_error": "In our only tests with gaps over 1 eV in r²SCAN, on three oxides and TiCoSb, whose gaps reach 2.2 eV, it fell short of all 14 measured coefficients, typically by a third."}, "notes": ["BoltzTraP2 interpolated the bands from 267 k-points that symmetry leaves distinct, and misses further points near the edges by about 1 meV.", "Each mass is that of one parabolic band with as many holes and the same conductivity or Seebeck coefficient.", "The values without an axis are for grains of all orientations side by side. In so low a symmetry the axes are the conductivity's principal ones, which are found anew at each doping and temperature.", "While one sign of carrier conducts, the coefficient depends on how the relaxation time changes with energy, and not on its length. The second set of values has scattering in proportion to the density of states, which in doped crystals missed measurements by more, nearly always falling short, and sometimes had the wrong sign.", "The highest power factor is sought among the dopings of 10¹⁷ to 10²¹ per cm³ that give the coefficient the carriers' own sign, and leave the Fermi level within 0.5 eV of the gap.", "Doping only moves the Fermi level in the static crystal's bands, which is crude at 10²¹ per cm³. Phonon drag and polarons are left out, and whether the crystal can be so doped or so heated isn't calculated.", "The remaining notes are on the crystal's structure and ground state.", "The gap in r²SCAN+rVV10 is typically 20 to 30% too narrow, by our tests.", "With spin–orbit coupling a gap in r²SCAN+rVV10 is usually too narrow, so it needn't be nearer the real one than the gap without."], "caution": "Some of these results are doubtful; see the notes after them.", "values": {"net_doping_per_cm3": [1e+18, 1e+19, 1e+20, 1e+21], "seebeck_coefficient_microvolt_per_K": {"300 K": [432, 242, 98, 20], "600 K": [542, 346, 169, 52], "900 K": [606, 409, 221, 82]}, "seebeck_coefficient_with_scattering_by_density_of_states_microvolt_per_K": {"300 K": [359, 172, 39, -8], "600 K": [461, 266, 96, -3], "900 K": [524, 328, 144, 10]}, "seebeck_coefficient_by_axis_microvolt_per_K": {"best conducting": {"300 K": [435, 245, 101, 20], "600 K": [547, 351, 174, 52], "900 K": [611, 413, 225, 81]}, "second": {"300 K": [421, 231, 87, 6], "600 K": [525, 329, 152, 39], "900 K": [586, 389, 202, 73]}, "third": {"300 K": [425, 235, 86, 29], "600 K": [524, 328, 147, 71], "900 K": [588, 391, 205, 110]}}, "conductivity_over_relaxation_time_1e18_per_ohm_m_s": {"300 K": [0.062, 0.6, 5.0, 25], "600 K": [0.049, 0.49, 4.3, 24], "900 K": [0.04, 0.39, 3.6, 23]}, "conductivity_over_relaxation_time_by_axis_1e18_per_ohm_m_s": {"best conducting": {"300 K": [0.14, 1.4, 12, 63], "600 K": [0.12, 1.1, 10, 61], "900 K": [0.095, 0.94, 8.8, 57]}, "second": {"300 K": [0.03, 0.29, 2.2, 7.1], "600 K": [0.022, 0.21, 1.8, 7.3], "900 K": [0.016, 0.16, 1.4, 7.1]}, "third": {"300 K": [0.016, 0.15, 1.2, 3.5], "600 K": [0.011, 0.11, 0.92, 3.9], "900 K": [0.0084, 0.082, 0.72, 4.0]}}, "undoped_seebeck_coefficient_microvolt_per_K": {"900 K": 154}, "undoped_seebeck_coefficient_with_scattering_by_density_of_states_microvolt_per_K": {"900 K": 383}, "undoped_seebeck_coefficient_by_axis_microvolt_per_K": {"best conducting": {"900 K": 337}, "second": {"900 K": -640}, "third": {"900 K": 567}}, "undoped_conductivity_over_relaxation_time_1e18_per_ohm_m_s": {"900 K": 0.00029}, "undoped_conductivity_over_relaxation_time_by_axis_1e18_per_ohm_m_s": {"best conducting": {"900 K": 0.0006}, "second": {"900 K": 0.00018}, "third": {"900 K": 8.1e-05}}, "undoped_carriers_of_each_sign_per_cm3": {"900 K": 4200000000000000.0}, "fermi_level_below_the_valence_band_top_eV": {"300 K": [-0.06, 0.0, 0.1, 0.35], "600 K": [-0.19, -0.07, 0.07, 0.33], "900 K": [-0.36, -0.17, 0.02, 0.31]}, "conductivity_mass_in_electron_masses": {"300 K": [0.45, 0.47, 0.56, 1.1], "600 K": [0.57, 0.58, 0.65, 1.2], "900 K": [0.71, 0.72, 0.78, 1.2]}, "seebeck_mass_in_electron_masses": {"300 K": [0.62, 0.64, 0.76, 0.65], "600 K": [0.73, 0.73, 0.79, 0.88], "900 K": [0.8, 0.8, 0.83, 0.95]}, "highest_power_factor_over_relaxation_time_1e10_W_per_m_K2_s": {"300 K": 4.8, "600 K": 13, "900 K": 20}, "doping_at_that_power_factor_per_cm3": {"300 K": 7e+19, "600 K": 1e+20, "900 K": 2e+20}, "seebeck_coefficient_at_that_power_factor_microvolt_per_K": {"300 K": 114, "600 K": 149, "900 K": 158}, "gap_of_these_bands_eV": 1.6}, "structure": {"cell": {"a": 7.491, "b": 7.601, "c": 9.634, "beta": 108.84}, "sites": [["Ba", "2e", 0.2176, 0.25, 0.0497], ["Ba", "2e", 0.2785, 0.25, 0.575], ["Si", "2e", 0.7911, 0.25, 0.2077], ["Te", "2e", 0.5924, 0.25, 0.3738], ["Te", "2e", 0.6257, 0.25, 0.9354], ["Te", "4f", 0.0093, 0.5076, 0.2702]], "relaxed_in": "r²SCAN+rVV10", "starting_structure": "a calculated one from the Materials Project"}, "ground_state": {"method": "r²SCAN+rVV10", "program": "dft", "energy_above_hull_meV_per_atom": 3, "magnetic_order": "none"}, "notes_on_the_results": {"notes": ["The bands are r²SCAN's, corrected by a fit to HSE06's own levels at 36 k-points. Near the edges the fit misses a point that is left out of it by about 2 meV, on average.", "The bands have a gap of 1.60 eV, against a gap of 1.30 eV in r²SCAN with spin–orbit coupling.", "Within 0.3 eV of their top, the valence bands have maxima at Γ (one valley).", "The undoped values hang on the gap, and the coefficient above all on the assumption that electrons and holes have the same relaxation time. At 900 K they hold only for a perfect crystal, since a real one's defects can outnumber so few carriers. At 900 K the coefficient can be tens of μV/K off, since the sums count no state over 18 kT from the Fermi level. At 300 and 600 K the gap is too wide for the sums to give them.", "The remaining notes are on the crystal's structure and ground state.", "Learned potentials relaxed some other structures of this formula and put them higher, and DFT didn't calculate them, so one may still be lower."]}, "run_times": {"this_property": ["r²SCAN single point, 2 runs (14 atoms): 10 s (3×3×3 k-mesh) and 87 s (72 k-points) on 4 vCPUs.", "r²SCAN single point with band energies, 2 runs (14 atoms, 3×3×3 k-mesh): 12 s (bands at 10 k-points) and 41 s (bands at 55 k-points) on 4 vCPUs.", "r²SCAN+SOC single point with band energies, 8 runs (14 atoms, 3×3×3 k-mesh): from 14 s (bands at 6 k-points) to 69 s (bands at 75 k-points) on 16 vCPUs (AMD EPYC), summing to 5.6 min.", "Gaussian-process model of a hybrid's correction to the bands, 3 runs: 1 to 2 s each on 4 vCPUs (AMD EPYC), summing to 5 s.", "HSE06+SOC single point with band energies, 4 runs (14 atoms, 12 k-points, light settings): from 72 s (bands at 6 k-points) to 1.8 min (bands at 9 k-points) on 32 vCPUs (AMD EPYC), summing to 6.0 min.", "BoltzTraP2, band interpolation and Boltzmann transport (14 atoms, 11 bands, 267 irreducible k-points): 7 s on 4 vCPUs (AMD EPYC).", "BoltzTraP2, band interpolation and search for valleys (14 atoms, 11 bands, 267 irreducible k-points): 5 s on 4 vCPUs (AMD EPYC).", "Together these used 4.9 vCPU-hours."]}}